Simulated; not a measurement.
{"formula": "Ca4RhAg", "space_group": "P4/mmm", "property": "plasma frequency and Fermi velocity", "method": {"name": "r²SCAN", "program": "The DFT code and BoltzTraP2 26.3.1", "known_error": "In our tests on 28 metals, its plasma frequencies missed the measured ones by 13% in the median and were mostly too high, most of all in the magnets Fe and FeSn, at 1.7 and 2.6 times the measured."}, "notes": ["BoltzTraP2 interpolated the bands from 280 irreducible k-points. The sums over the Fermi surface are at 300 K, without spin–orbit coupling. The plasma frequency is Drude's, unscreened. All electrons are taken to have one mean free path λ, which isn't calculated. Correlations that make electrons heavier are left out."], "structure": {"cell": {"a": 4.985, "c": 7.169}, "sites": [["Ca", "4i", 0, 0.5, 0.2325], ["Rh", "1a", 0, 0, 0], ["Ag", "1d", 0.5, 0.5, 0.5]], "relaxed_in": "r²SCAN", "starting_structure": "a calculated one from the Alexandria database"}, "values": {"plasma_frequency_eV": 2.97, "rms_fermi_velocity_1e5_m_per_s": 5.28, "resistivity_times_mean_free_path_1e-16_ohm_m2": 30.1, "lowest_plasma_frequency_eV": 2.88, "highest_plasma_frequency_eV": 3.01, "resistivity_times_mean_free_path_along_best_axis_1e-16_ohm_m2": 29.3, "resistivity_times_mean_free_path_along_worst_axis_1e-16_ohm_m2": 31.8}, "ground_state": {"method": "r²SCAN", "program": "dft", "energy_above_hull_meV_per_atom": 88, "magnetic_order": "none"}, "notes_on_the_results": {"notes": ["The plasma frequency is 3.01 eV in the ab plane and 2.88 along c, with a root mean square of 2.97. On their own k-mesh, these sums have 0.36 states per eV and atom at the Fermi level.", "The resistivity times λ is 29.3 × 10⁻¹⁶ Ω m² in the ab plane and 31.8 along c, with a harmonic mean of 30.1.", "The remaining notes are on the crystal's structure and ground state.", "The crystal lies 88 meV per atom above another structure of this formula, one from Alexandria in space group C2/c."]}, "run_times": {"this_property": ["r²SCAN single point with band energies, 2 runs (6 atoms, 256 k-points): 14 s (bands at 50 k-points) and 14 s (bands at 126 k-points) on 4 vCPUs (Intel Xeon).", "r²SCAN single point with band energies, 3 runs (6 atoms, 256 k-points): from 5 s (bands at 280 k-points) to 18 s (bands at 320 k-points) on 16 vCPUs, summing to 38 s.", "BoltzTraP2, band interpolation and Boltzmann transport, 3 runs (6 atoms, 5 bands): from 3 s (50 irreducible k-points) to 4 s (126 irreducible k-points) on 4 vCPUs (Intel Xeon), summing to 10 s.", "Together these used 13 vCPU-minutes."]}}